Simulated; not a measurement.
{"formula": "Tl2VBr2Cl4", "space_group": "C2/m", "property": "magnetic ground state among collinear orders", "method": {"name": "r²SCAN+U+rVV10 (U = 1 eV on V)", "program": "dft", "known_error": "On oxides and halides with a U in our tests, it told rightly whether a magnet has a net moment or is an antiferromagnet in 158 of 184, missed measured ordered moments by 0.3 μB on average, and gave an order to 10 of 11 that really have none. Its competing phases and elements may have used any of our builds. Put on one zero, their energies agreed within 0.13 meV per atom in nine of ten, but about one magnetic run in fifty ended in another state."}, "notes": ["The moments are spins alone, and a site's is that within a sphere whose radius is about 0.4 of its atom's shortest bond.", "The values with spin–orbit coupling rest on a further run, with no atom moved and the spins started along c. All the others leave it out.", "In our tests on five chlorides and bromides, the gap in r²SCAN with a U was up to 1.5 eV too narrow.", "A U can give moments to a compound with one d electron that really has none, as it does the metal SrVO₃, and VO₂, whose ions really pair.", "With a U, an order of the d orbitals can distort a crystal far more than it really does."], "caution": "Some of these results are doubtful; see the notes after them.", "structure": {"cell": {"a": 9.549, "b": 10.354, "c": 6.787, "beta": 134.57}, "sites": [["Tl", "4g", 0, 0.2477, 0], ["V", "2c", 0, 0, 0.5], ["Br", "4h", 0, 0.243, 0.5], ["Cl", "4i", 0.2025, 0, 0.4296], ["Cl", "4i", 0.2682, 0, 0.9713]], "relaxed_in": "r²SCAN+U+rVV10 (U = 1 eV on V)", "starting_structure": "a calculated one, made by putting other elements into a structure from the Materials Project or the Crystallography Open Database and relaxing it with the learned potential PET-OMat"}, "values": {"magnetic_order": "antiferromagnetic", "kind_of_order_is_decided_in_this_method": true, "net_moment_μB_per_formula_unit": 0.0, "site_moments_μB": {"V": [0.99, -0.99]}, "with_spin_orbit": {"sizes_of_spin_moments_μB": {"V": 1.0}}, "without_it_on_the_same_k_points": {"sizes_of_spin_moments_μB": {"V": 0.99}}, "list_of_orders": [{"order": "the ground state's order (spins opposed in none of the V–V pairs at 6.79 Å, none at 6.80 Å and all at 7.04 Å)", "energy_meV_per_magnetic_atom": -1.5}, {"order": "spins opposed in all of the V–V pairs at 6.79 Å, all at 6.80 Å and all at 7.04 Å", "energy_meV_per_magnetic_atom": -0.9}, {"order": "spins opposed in all of the V–V pairs at 6.79 Å, all at 6.80 Å and none at 7.04 Å", "energy_meV_per_magnetic_atom": -0.9}, {"order": "spins opposed in all of the V–V pairs at 6.79 Å, none at 6.80 Å and half at 7.04 Å", "energy_meV_per_magnetic_atom": -0.8}, {"order": "parallel spins", "energy_meV_per_magnetic_atom": 0}]}, "ground_state": {"method": "r²SCAN+U+rVV10", "program": "dft", "energy_above_hull_meV_per_atom": 25}, "notes_on_the_results": {"notes": ["By their coarse meshes of k-points, the list's energies can be several meV off.", "The crystal's relaxation began in space group Fmmm with 9 atoms in the primitive cell, and didn't keep that symmetry.", "Spins are parallel out to 6.80 Å, and opposed in all of the V–V pairs at 7.04 Å and in all at 7.08 Å. The spins form alternating (010) layers, 5.2 Å apart. With its spins parallel, the net moment is 1.00 μB per formula unit, which counts the spin outside the spheres too.", "This is the lowest state found from seven collinear starts. The list's distances and energies, per V, are from rougher runs with fewer k-points, on the structure relaxed from parallel spins. With the full k-points, and relaxed only where that promised a gain, this state lies 1.5 meV per V below parallel spins. Relaxing this order promised next to no gain, so its structure is the one to which the parallel start relaxed. The list leaves out further states, from −0.8 up.", "The electrons with a U may settle in several states, and this is the lowest that a search found in this cell. The orbitals with a U have less symmetry than the starting structure, and the atoms were free to follow."]}}